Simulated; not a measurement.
{"formula": "PSe2", "space_group": "C2/m", "property": "one free layer's structure and bands, and the energy to peel it off the crystal", "method": {"name": "r²SCAN+rVV10, with HSE06 for the gap that is marked so", "program": "dft", "known_error": "In our tests its exfoliation energies lay within the wide scatter of measurements for three crystals and 35% under the one measurement for a fourth, the gaps of 11 monolayers were on average a fifth narrower than tunnelling spectra give on a substrate (which itself narrows them), and the ionisation energies of three dichalcogenides were within 0.15 eV of the usual values on a substrate, so that with the narrow gaps their affinities came out 0.4 to 0.6 eV too large, while wide-gap BN's ionisation energy was 1.5 eV too small. Those tests were all without HSE06."}, "notes": ["Energies are for each Å² that the layer has in the crystal.", "Here k is in the reciprocal vectors of the layer's cell.", "The layer's values leave out spin–orbit coupling.", "The shortest contact between the crystal's layers is Se–Se.", "The layer was relaxed with about 14 Å of vacuum between its images, keeping its symmetry, and wasn't tested for distortions or unstable vibrations. Its cell is converged to about 0.3% by its stress, with any steps made between relaxations in fixed cells.", "The space group and the ground state are the bulk crystal's, as are the sizes of the errors in the later notes, though their warnings about the method hold for the layer too."], "caution": "Some of these results are doubtful; see the notes after them.", "values": {"exfoliation_energy_meV_per_Å2": 18.3, "exfoliation_energy_meV_per_atom": 86, "exfoliation_energy_without_relaxing_the_layer_meV_per_Å2": 22.4, "layer_band_gap_eV": 0.87, "layer_gap_is_direct": false, "layer_least_direct_gap_eV": 1.5, "layer_valence_top_at": "a point near k = (0.18, 0.41)", "layer_conduction_bottom_at": "k = (0, 0.5)", "layer_band_gap_hse06_eV": 1.24, "layer_ionisation_energy_eV": 4.9, "layer_electron_affinity_eV": 4.04, "layer_magnetic_order": "none", "layer_thickness_between_outermost_nuclei_Å": 2.95, "layer_strain_when_freed_percent": {"least": -4.0, "greatest": 0.0}, "layer_spacing_in_the_crystal_Å": 4.99, "shortest_contact_between_layers_Å": 3.35}, "structure": {"free_layer": {"layer_group_in_its_standard_setting": "c2/m11", "cell": {"a": 3.728, "b": 7.528, "gamma": 104.34}, "columns": ["element", "x", "y", "height_Å"], "atoms": [["P", 0.3492, 0.6983, -0.282], ["P", 0.6508, 0.3017, 0.282], ["Se", 0.7468, 0.4936, -1.473], ["Se", 0.0549, 0.1097, -0.869], ["Se", 0.9451, 0.8903, 0.869], ["Se", 0.2532, 0.5064, 1.473]], "relaxed_in": "r²SCAN+rVV10"}, "bulk_crystal": {"cell": {"a": 15.196, "b": 3.729, "c": 11.907, "beta": 123.01}, "sites": [["P", "4i", 0.1346, 0, 0.4491], ["P", "4i", 0.178, 0, 0.0494], ["Se", "4i", 0.1757, 0, 0.8572], ["Se", "4i", 0.2959, 0, 0.6433], ["Se", "4i", 0.4072, 0, 0.4336], ["Se", "4i", 0.467, 0, 0.0702]], "relaxed_in": "r²SCAN+rVV10", "starting_structure": "a guess, made by putting other elements into another crystal's structure, and relaxing or resizing it with learned potentials"}}, "ground_state": {"method": "r²SCAN+rVV10", "program": "dft", "energy_above_hull_meV_per_atom": 117, "magnetic_order": "none"}, "notes_on_the_results": {"notes": ["Where the edges lie is less sure than the gap, since other valleys may come close.", "In HSE06, by the DFT code, at the same positions and without spin–orbit coupling, the layer's gap is 1.24 eV, indirect by 0.66 eV. The crystal's gap in HSE06 is 0.88 eV.", "The remaining notes are on the crystal's structure and ground state.", "At its size, the gap in r²SCAN+rVV10 is typically 20 to 40% too narrow, by our tests, and can be under half the real one."]}, "run_times": {"this_property": ["r²SCAN+rVV10 single point, 6 runs (12 atoms, 144 k-points): 10 to 18 s each on 16 vCPUs (AMD EPYC), summing to 89 s.", "r²SCAN+rVV10 single point, 3 runs (6 atoms, cell with vacuum): from 11 s (18 k-points) to 15 s (36 k-points) on 4 vCPUs (AMD EPYC), summing to 39 s.", "r²SCAN+rVV10 relaxation in a fixed cell, 12 runs (6 atoms, 36 k-points, cell with vacuum): from 7 s (4 steps) to 12 s (6 steps) on 16 vCPUs (AMD EPYC), summing to 2.0 min.", "r²SCAN+rVV10 single point with band energies, 2 runs (6 atoms, 18 k-points, cell with vacuum): 10 s (bands at 111 k-points) and 10 s (bands at 68 k-points) on 16 vCPUs (AMD EPYC).", "r²SCAN+rVV10 single point with band energies (6 atoms, 18 k-points, bands at 15 k-points, cell with vacuum): 25 s on 4 vCPUs (Intel Xeon).", "HSE06 single point with band energies (6 atoms, 40 k-points, bands at 4 k-points, cell with vacuum): 19 s on 32 vCPUs (AMD EPYC).", "HSE06 single point with band energies (12 atoms, 54 k-points, bands at 6 k-points): 33 s on 16 vCPUs (AMD EPYC).", "Together these used 85 vCPU-minutes."]}}